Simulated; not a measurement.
{"title": "Infrared bands of the groups that end fluorinated rutile TiO₂(110), with 5.2 terminal F and 5.2 bridging F per nm²", "sort": "a face's ending", "surface": "fluorinated rutile TiO₂(110), with 5.2 terminal F and 5.2 bridging F per nm²", "series": [{"series": "faces that are ended with F", "what_changes": "the surface", "here": "fluorinated rutile TiO₂(110), with 5.2 terminal F and 5.2 bridging F per nm²"}], "method": {"structures": "The slab was cut from the bulk crystal, with 3 trilayers, of which the lowest is held. Some of the top layer's O were each exchanged for two F, at places that were sought with the learned potential PET-MAD and ranked in r²SCAN+rVV10. Its back has split water, which stands in for the crystal below. Binding on this face swings with the number of layers. On the bare slab, split water is bound about 0.1 eV (8%) more strongly than the mean for six and seven layers, and NH₃ within 2% of it. The slab's highest filled level lies in its lower half, about 0.3 eV inside the upper half's gap. The slab's lowest empty level lies in its lower half, about 0.2 eV inside the upper half's gap. This is the ordered form. One in which a few F have changed places with in-plane O is lower by about 0.01 eV for each F. r²SCAN+rVV10 in our DFT code relaxed the slab. The periodic cell is 10.97 by 10.97 Å at 72°, with about 10 Å of vacuum along z. For this record each method relaxed all but the 54 held atoms again, in that same cell, by our quasi-Newton optimiser on VASP's forces, to 0.015 eV/Å unless a doubt says otherwise.", "dft": "Plane-wave PAW DFT in VASP 6.6.1, with a cutoff of 520 eV, a 2×2 mesh of k-points shifted from Γ by 0.5 and 0.5 of a step, Gaussian smearing of 0.01 eV, a dipole correction, and no spin unless a note says so. A value is r²SCAN+rVV10's unless it names another method.", "vibrations": "Each method's force constants are from central differences of its forces, at ±0.03 Å, or ±0.015 Å for an H on C, N, O, F or another H. Only the atoms whose positions are listed move: the top's ending groups, and usually the atoms that hold them. The others are held in place, and atoms that a translation of the slab relates share their constants.", "bands": "A band gathers nearby modes with one assignment, and gives their summed intensity and their mean wavenumber, weighted by the intensities of r²SCAN+rVV10's modes. Another method's modes, and those with every moving H replaced by D, are matched by overlap, and left out where that is poor. Modes under 300 cm⁻¹ aren't given, nor the slab's own, nor most that are dark because like groups move out of phase. A band's coupling is the kinetic energy that the held neighbours would have as free masses, as a share of its own. It's stated from 4%, where the band is less sure, and the band is left out from 8%, or from 30% for a ligand's own motion. Some that are given still lie among the slab's own phonons, and would mix with them.", "assignments": "Our code makes the assignments, by each bond's share of the potential energy and the bends' kinetic energies. Shares are rough for bends, and for bonds in a ring or a bridge, so a name with a share under half is unsure too. “On” lists a group's bonded neighbours, and a dash says nothing of a bond's order. Symmetric and antisymmetric compare a bridge's bonds to like atoms, and otherwise the like bonds of the atom that is named first. A force constant is the Cartesian one between the bond's two atoms, along the bond, and not a valence one.", "intensities": "An intensity is the usual double-harmonic one, per mole of cells, for only the named directions of the field. The normal one is from the slope of the whole cell's dipole, so it includes the slab's screening, and is that for a field in the vacuum. The in-plane one sums both directions, from PBEsol's Born charges by perturbation theory, with no dipole correction. These are rough on so few k-points, and what their sum misses zero by is taken off the slab's own heavy atoms."}, "known_errors": ["Against 27 measured bands of groups on oxides and nitrides, mostly as powders or films, r²SCAN+rVV10's wavenumbers (with anharmonicity for stretches of H, and otherwise harmonic) are a median 1.5% off, or 27 cm⁻¹, with 11 too high. 25 are within 6%, and the worst is 9% off. Of 24 differences of 20 cm⁻¹ or more between like bands, 19 have the right sign, and their median error is 60%. 2 more measured bands couldn't be matched with a calculated one. 1 hadn't finished, and couldn't turn the verdict. That missed our marks, which were a median of 2.5%, nine in ten within 6%, four signs in five, and differences to 50%.", "Intensities weren't checked on surfaces. In 21 measured bands of 8 small gases, r²SCAN+rVV10's are a median 18% off, and lie between 0.7 and 1.6 times the measured ones, which are themselves unsure by 10 to 20%.", "On 10 structures, letting one more shell of atoms move moved the bands above 1200 cm⁻¹ by a median of under 0.1% (at most 0.9%), and moved or split the lower ones by a median 0.7% (at most 7.4%). The former's intensities of over 10 km/mol changed by a median of under 1% (at most 87%).", "On 10 structures, a cutoff of 800 eV with finer grids (or on a metal a finer k-mesh and semicore shells) moved the bands above 1200 cm⁻¹ by a median 0.4% (at most 0.9%), and moved or split the lower ones by a median 0.2% (at most 2.1%). The former's intensities of over 10 km/mol changed by a median 3% (at most 25%).", "Wavenumbers are unscaled, and are for this one structure at rest, with its periodic images moving in phase. Overtones, Fermi resonances, line widths, temperature, other conformers and sites, and coupling to groups that are held are all left out."], "on_this_surface": {"moving_atoms": "Ti₁₂F₁₂", "modes_given": "7 of 72", "bands": [{"assignment": "Ti–F stretch of F on Ti", "at": "F127 F128 F129 F130 F131 F132", "modes": 1, "harmonic_per_cm": {"r²SCAN+rVV10": 771, "rev-vdW-DF2": 744, "PBEsol": 757}, "normal_intensity_km_per_mol": {"r²SCAN+rVV10": 390, "rev-vdW-DF2": 330, "PBEsol": 330}, "in_plane_intensity_km_per_mol": {"PBEsol": 19}, "bond_Å": {"r²SCAN+rVV10": 1.754, "rev-vdW-DF2": 1.765, "PBEsol": 1.754}, "force_constant_eV_per_Å2": 23.6}, {"assignment": "symmetric Ti–F stretch of F on two Ti", "at": "F121 F122 F123 F124 F125 F126", "share_percent": 70, "mixed_with": "motion of the slab's own bonds (19%)", "coupling_percent": 5, "modes": 6, "harmonic_per_cm": {"r²SCAN+rVV10": 546, "rev-vdW-DF2": 527, "PBEsol": 530}, "range_per_cm": [513, 553], "normal_intensity_km_per_mol": {"r²SCAN+rVV10": 70, "rev-vdW-DF2": 61, "PBEsol": 63}, "bond_Å": {"r²SCAN+rVV10": 1.973, "rev-vdW-DF2": 1.984, "PBEsol": 1.974}, "force_constant_eV_per_Å2": 5.2}], "strongest_left_out_for_their_coupling": ["antisymmetric Ti–F stretch of F on two Ti"], "agreement": "rev-vdW-DF2's wavenumbers lie a mean 3.5% below r²SCAN+rVV10's. PBEsol's wavenumbers lie a mean 2.4% below r²SCAN+rVV10's.", "positions_Å": "Ti97 3.37 10.39 13.65; Ti98 8.13 13.88 13.65; Ti99 -1.39 6.90 13.65; Ti100 5.75 12.13 13.65; Ti101 -3.77 5.16 13.65; Ti102 0.99 8.65 13.65; Ti103 -11.63 3.40 13.46; Ti104 -6.87 6.89 13.46; Ti105 -16.39 -0.08 13.46; Ti106 -4.49 8.63 13.46; Ti107 -14.01 1.66 13.46; Ti108 -9.25 5.15 13.46; F121 -17.63 -0.89 14.77; F122 -12.86 2.60 14.77; F123 -8.10 6.08 14.77; F124 -5.72 7.83 14.77; F125 -15.25 0.85 14.77; F126 -10.48 4.34 14.77; F127 5.69 12.22 15.40; F128 -3.83 5.25 15.40; F129 0.93 8.74 15.40; F130 3.31 10.48 15.40; F131 8.07 13.97 15.40; F132 -1.45 6.99 15.40"}, "run_times": ["r²SCAN+rVV10 relaxation in VASP, after a rough warm-up in PBEsol (132 atoms): 6,714 s on 32 vCPUs (AMD EPYC).", "r²SCAN+rVV10 force constants and dipole derivatives by finite differences in VASP, after a rough warm-up in PBEsol, 3 runs (132 atoms): 7,663 to 15,584 s each on 32 vCPUs (AMD EPYC).", "rev-vdW-DF2 relaxation in VASP, after a rough warm-up in PBEsol, 2 runs (132 atoms): 952 to 21,184 s each on 32 vCPUs (AMD EPYC).", "rev-vdW-DF2 force constants and dipole derivatives by finite differences in VASP, after a rough warm-up in PBEsol, 3 runs (132 atoms): 3,358 to 9,670 s each on 32 vCPUs (AMD EPYC, Intel Xeon).", "PBEsol relaxation in VASP, after a rough warm-up in PBEsol, 2 runs (132 atoms): 1,094 to 29,477 s each on 32 vCPUs (AMD EPYC, Intel Xeon).", "PBEsol force constants and dipole derivatives by finite differences in VASP, after a rough warm-up in PBEsol, 3 runs (132 atoms): 3,218 to 7,342 s each on 32 vCPUs (AMD EPYC, Intel Xeon).", "PBEsol Born charges by perturbation theory in VASP, after a rough warm-up in PBEsol (132 atoms): 7,502 s on 32 vCPUs (Intel Xeon)."]}